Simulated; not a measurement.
{"formula": "CaAg2GaS4", "space_group": "I-42m", "property": "relaxed structure and formation energy", "method": {"name": "r²SCAN", "program": "dft", "known_error": "On compounds other than oxides and halides in our tests, it missed measured formation enthalpies by 0.06 eV per atom and volumes by 1.6% on average. Its competing phases and elements may have used any of our builds. Put on one zero, their energies agreed within 0.13 meV per atom in nine of ten, but about one magnetic run in fifty ended in another state."}, "notes": ["A learned potential took the relaxation's first steps, and DFT finished it. No distortion of lower symmetry was looked for, except any that an order of spins or orbitals brings, so the crystal may be unstable against one.", "The hull is built from a list of measured and predicted phases of these elements, in the same method. Most of those were relaxed by a learned potential and then loosely by DFT, which in a few left the potential's cell as it was.", "In our tests the cohesive energies of 22 transition metals missed by 0.4 eV per atom on average, and a compound carries its elements' errors in proportion.", "The states at the Fermi level are averaged over about 0.1 eV.", "The formation energy is relative to fcc Ag, fcc Ca, α-Ga and orthorhombic S₈.", "Our list of phases has no other structure of this formula, so none was compared."], "values": {"formation_energy_eV_per_atom": -0.897, "energy_above_hull_meV_per_atom": 61, "cohesive_energy_eV_per_atom": 3.71, "band_gap_eV": 0.0, "states_at_fermi_level_per_eV_per_atom": 0.31, "unenhanced_sommerfeld_coefficient_mJ_per_K2_per_mol_of_atoms": 0.73, "density_g_per_cm3": 4.51, "volume_Å3_per_atom": 20.9, "magnetic_order": "none", "dimensions_of_bonding": 3, "is_polar": false, "nearest_neighbours_Å": {"Ga–S": 2.29, "Ag–S": 2.53, "Ca–S": 2.87}, "neighbours": {"Ag": "4 S at 2.53 Å [AgS₄, with angles of 92 and 161°]", "Ca": "8 S (4 at 2.87 and 4 at 3.30 Å) [CaS₈ triangular dodecahedron]", "Ga": "4 S at 2.29 Å [GaS₄ tetrahedron]", "S": "1 Ga at 2.29 Å, 2 Ag at 2.53 Å and 2 Ca at 2.87 and 3.30 Å"}, "shortest_distances_of_other_pairs_Å": {"Ag–Ag": 3.55, "Ca–Ga": 3.55, "Ag–Ca": 3.86, "Ag–Ga": 3.86}, "lowest_mixture_of_other_formulas": [{"formula": "AgGaS2", "space_group": "I-42d", "share_of_atoms": 0.5, "formation_energy_eV_per_atom": -0.634, "structure_is_from": "the Materials Project"}, {"formula": "CaS", "space_group": "Fm-3m", "share_of_atoms": 0.25, "formation_energy_eV_per_atom": -2.461, "structure_is_from": "the Materials Project"}, {"formula": "AgS2", "space_group": "Pa-3", "share_of_atoms": 0.125, "formation_energy_eV_per_atom": -0.08, "structure_is_by_analogy": true}, {"formula": "Ag2S", "space_group": "Cmcm", "share_of_atoms": 0.125, "formation_energy_eV_per_atom": -0.125, "structure_is_from": "the Materials Project"}], "energy_above_that_mixture_meV_per_atom": 61}, "structure": {"cell": {"a": 6.866, "c": 7.094}, "sites": [["Ag", "4d", 0, 0.5, 0.25], ["Ca", "2a", 0, 0, 0], ["Ga", "2b", 0, 0, 0.5], ["S", "8i", 0.1902, 0.1902, 0.3094]], "relaxed_in": "r²SCAN", "before_relaxation": {"source": "a calculated one from the Alexandria database", "space_group": "I-42m", "cell": {"a": 6.919, "c": 7.144}, "sites": [["Ag", "4d", 0, 0.5, 0.25], ["Ca", "2a", 0, 0, 0], ["Ga", "2b", 0, 0, 0.5], ["S", "8i", 0.1893, 0.1893, 0.3069]]}}, "notes_on_the_results": {"notes": ["Through its 4 S, Ag shares edges with 4 Ca, and corners with 4 Ag (Ag–S–Ag 147°) and 4 Ga. Through its 8 S, Ca shares edges with 8 Ag and 2 Ga, and corners with 8 Ca and 4 Ga. Through its 4 S, Ga shares edges with 2 Ca, and corners with 8 Ag and 4 Ca.", "No lower state came from starting with parallel spins."]}, "run_times": {"relaxation_and_ground_state": ["The learned potential PET-MAD, first guess at the structure, which DFT may not use (8 atoms): 17 s on 4 vCPUs (Intel Xeon).", "r²SCAN single point, 5 runs (8 atoms): from 9 s (192 k-points, light settings) to 17 s (8×8×8 k-mesh) on 4 vCPUs (Intel Xeon), summing to 73 s.", "r²SCAN relaxation (8 atoms, 6×6×6 k-mesh, 7 steps): 31 s on 4 vCPUs (Intel Xeon).", "r²SCAN single point with band energies (8 atoms, 256 k-points, bands at 145 k-points): 31 s on 4 vCPUs (Intel Xeon).", "Together these used 10 vCPU-minutes."]}}